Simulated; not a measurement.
{"formula": "PbLu2Se4", "space_group": "Pnma", "property": "band gap", "method": {"name": "HSE06, without phonons or spin–orbit coupling, but for the values that name the coupling", "program": "dft", "known_error": "In our tests on 56 compounds of Tl, Pb or Bi, HSE06 without spin–orbit coupling missed the measured gap by 0.5 eV on average, and was usually too wide."}, "notes": ["HSE06's band edges were sought on its k-mesh, at points where the ground state's bands lie at or near their edges, and where its own levels pointed to a narrower gap. So a place that symmetry doesn't fix is usually taken from those bands, and is only rough.", "The change that spin–orbit coupling makes to the gap is from HSE06 made self-consistent with it.", "HSE06's band edges weren't searched for again with the coupling, so its gap with that may really be narrower.", "In our tests on 16 gaps under 4 eV, HSE06 with the coupling was 0.2 eV narrower than measured on average, and it can be 1 eV narrower in an ionic crystal.", "Coordinates of k are in the reciprocal axes of the conventional cell."], "caution": "The crystal's structure or ground state is in some doubt; see the notes after the results.", "values": {"band_gap_eV": 2.35, "gap_type": "indirect", "valence_top_at": "Γ", "conduction_bottom_at": "near k = (0, 0.49, 0)", "least_direct_gap_eV": 2.6, "least_direct_gap_at": "Γ", "band_gap_with_spin_orbit_eV": 1.99, "least_direct_gap_with_spin_orbit_eV": 2.17}, "structure": {"cell": {"a": 12.559, "b": 4.02, "c": 14.563}, "sites": [["Pb", "4c", 0.2536, 0.25, 0.1733], ["Lu", "4c", 0.057, 0.25, 0.3856], ["Lu", "4c", 0.0874, 0.25, 0.9081], ["Se", "4c", 0.0923, 0.25, 0.5729], ["Se", "4c", 0.2979, 0.25, 0.8356], ["Se", "4c", 0.3748, 0.25, 0.5366], ["Se", "4c", 0.4597, 0.25, 0.284]], "relaxed_in": "r²SCAN+rVV10", "starting_structure": "a calculated one from the Materials Project"}, "ground_state": {"method": "r²SCAN+rVV10", "program": "dft", "energy_above_hull_meV_per_atom": 4, "band_gap_eV": 1.95, "band_gap_with_spin_orbit_eV": 1.62, "magnetic_order": "none"}, "notes_on_the_results": {"notes": ["The remaining notes are on the crystal's structure and ground state.", "The ground state's band edges weren't searched for again with spin–orbit coupling, so its gap with that may be too wide."]}, "run_times": {"this_property": ["HSE06 single point with band energies, 2 runs (28 atoms): 36 s (6 k-points, bands at 2 k-points) and 77 s (12 k-points, bands at 5 k-points) on 32 vCPUs (Intel Xeon).", "HSE06+SOC single point with band energies (28 atoms, 6 k-points, bands at 2 k-points): 5.2 min on 32 vCPUs (Intel Xeon).", "Together these used 3.8 vCPU-hours."]}}